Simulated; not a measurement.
{"material": "amorphous SiO₂/largely crystalline HfO₂ with an oxide layer of 50% La and 50% Lu", "family": "dipole layers between amorphous silica and largely crystalline hafnia", "design": {"dopant": "La", "codopant": "Lu", "share": 50}, "added_cations_1e14_per_cm2": {"La": 3.63, "Lu": 3.63}, "method": "Learned potentials made this structure. NEP89 quenched the two films, and PET-MAD relaxed them, and then, with every mass set to 25 u, melted the middle of the stack at 5000 K, held it at 3200 K for 4.5 ps, cooled it to 1400 K in 9 ps and then to 100 K, and relaxed it. r²SCAN at 500 eV (PAW, Γ point, dipole correction) then relaxed it for up to 12 steps, towards 0.12 eV/Å. Atoms tagged 0 stayed where the potentials put them, and those tagged 2 moved as one body. The undoped stacks' and crystalline oxides' values were calculated beforehand in the DFT code, with the same PAW files. A threshold shift is the vacuum step of a blank, which is the same stack with a layer of HfO₂, less this stack's.", "check_against_measurements": "This method missed its check: for six elements, differences between mean shifts were 0.32 V off, where 0.25 was allowed and predicting no change gives 0.44. That supports a large change's direction, and not its size. The other quantities are unchecked. No measured shift was compared for Lu.", "limits": "There is no silicon channel, gate metal or fixed charge, and the layer was put at the interface by hand. The potentials have no explicit long-range electrostatics. PET-MAD's energies favour large dipoles more than r²SCAN's do, so it probably exaggerates differences between layers. The slab's free faces can set its gap. The melt's height is fixed by an assumed volume for each oxide, which the added thickness mostly repeats.", "note": "This is one small glass. Its step scatters from glass to glass by 0.6 to 1.2 V, depending on the layer, so only the mean of many is a prediction. A state's shares are as the DFT code divides it among the atoms, and another division would give other shares.", "zero_of_the_shifts": "The blank only adds HfO₂ to HfO₂, which should shift nothing, yet its vacuum step lies 0.26 ± 0.05 V from that of the stack with no layer, for an unknown cause. So the zero of these shifts is unsure by about that much, and those from the blank were mostly more negative than the measured ones.", "threshold_shift_of_all_cells_V": {"mean": -0.413, "standard_error": 0.068, "cells": 128, "mean_from_the_stack_with_no_layer": -0.148}, "r2SCAN": {"vacuum_step_hafnia_less_silica_eV": -0.808, "slab_gap_eV": 4.081, "highest_filled_state_shares": {"Si": 0.0, "O": 0.95, "Hf": 0.05, "La": 0.0, "Lu": 0.0}, "lowest_empty_state_shares": {"Si": 0.0, "O": 0.11, "Hf": 0.06, "La": 0.83, "Lu": 0.0}, "threshold_shift_V": 0.187, "largest_force_left_eV_per_angstrom": 0.106, "dopants": {"La": {"effective_coordination_number": 5.28, "oxygen_bond_angstrom": 2.468, "share_of_its_oxygens_on_Si": 0.36, "share_of_its_oxygens_on_Hf": 0.72}, "Lu": {"effective_coordination_number": 5.81, "oxygen_bond_angstrom": 2.217, "share_of_its_oxygens_on_Si": 0.52, "share_of_its_oxygens_on_Hf": 0.67}}, "Si_O_Si_bridges": 40, "oxygens_on_one_Si": 16, "O_O_bonds": 0}, "structure_from_the_learned_potentials": {"cell_angstrom": [10.5, 10.5, 30.0], "elements": "Si O O Si Si O O O O Si O O O Si O Si O Si O O O O Si O Si Si Si Si O O Si O O O Si Si Si Si O O O O Si O O O Si O O O O O O O O Si O O O O O O O O O Si O Si O Si O Si O O O Hf O O Hf O Hf Hf Hf O O Hf Hf O Hf O O O Hf O Hf O O O O O Hf Hf O O Hf O Hf O O O O O O Hf Hf O O Hf O O O O O Hf O Hf O O O Hf O Hf O O O Hf Hf O O Hf O O O O O O La La O O Lu Lu La O O O Lu O La O Lu O O O", "tags": "01111010111010101101110001110011001101001000010100111111110111100010000121221121212121122221121111212221221111211112212212112222221221121211212111111111111111111111", "positions_angstrom": [[6.169, 8.598, 8.804], [7.411, 0.047, 11.968], [9.75, 3.165, 10.11], [8.999, 0.394, 11.971], [4.103, 5.14, 12.19], [3.147, 6.063, 7.045], [3.887, 3.524, 12.016], [7.966, 6.501, 6.302], [5.479, 8.124, 10.216], [9.796, 5.615, 13.759], [10.391, 0.406, 15.236], [3.481, 0.656, 8.465], [4.219, 5.32, 13.79], [1.668, 5.991, 7.736], [0.81, 5.783, 14.205], [1.436, 3.488, 6.436], [9.981, 9.703, 12.609], [10.15, 8.156, 12.11], [7.749, 8.847, 8.996], [6.58, 3.487, 16.109], [5.333, 1.048, 10.479], [1.21, 7.714, 11.849], [9.06, 3.06, 6.782], [9.16, 4.525, 7.426], [2.323, 1.757, 8.653], [10.371, 4.054, 11.327], [2.621, 2.639, 11.407], [1.548, 6.474, 10.79], [2.502, 4.258, 5.423], [5.231, 5.897, 5.645], [8.539, 7.652, 9.734], [0.262, 5.517, 10.739], [0.892, 1.212, 9.174], [1.892, 6.64, 9.215], [6.151, 7.154, 11.365], [9.157, 1.345, 14.696], [6.396, 6.218, 6.789], [2.595, 3.307, 16.679], [6.425, 4.864, 7.726], [9.197, 1.808, 7.815], [8.73, 5.369, 14.997], [5.918, 7.503, 7.645], [6.14, 3.351, 7.149], [2.119, 2.193, 7.1], [5.834, 2.175, 8.219], [2.836, 2.796, 9.786], [3.899, 4.96, 6.073], [6.224, 7.85, 12.825], [10.445, 3.09, 5.842], [4.702, 3.563, 6.4], [2.8, 5.886, 11.611], [5.182, 0.632, 13.095], [1.24, 3.37, 11.828], [9.347, 1.557, 13.071], [2.595, 1.199, 12.053], [6.165, 1.136, 11.868], [6.601, 2.594, 12.349], [9.247, 0.705, 10.404], [7.493, 2.953, 6.267], [9.243, 2.643, 15.671], [7.605, 6.794, 10.733], [9.684, 8.32, 10.591], [1.652, 2.578, 15.597], [9.209, 6.753, 8.633], [0.376, 6.528, 6.815], [5.028, 0.92, 8.884], [6.174, 8.711, 15.611], [9.854, 1.72, 9.298], [5.696, 10.062, 8.384], [9.309, 6.097, 7.185], [1.32, 4.409, 7.796], [2.984, 6.396, 17.346], [7.339, 10.178, 22.759], [3.933, 6.354, 18.654], [2.085, 2.442, 24.525], [5.59, 3.814, 23.049], [7.308, 8.91, 18.547], [2.08, 3.711, 20.754], [3.841, 6.397, 24.152], [2.148, 9.028, 20.873], [2.089, 3.812, 23.052], [7.532, 9.918, 16.571], [9.088, 9.064, 23.052], [3.778, 7.189, 16.142], [5.592, 5.252, 24.576], [7.122, 2.605, 20.466], [0.625, 7.559, 20.444], [7.338, 7.652, 22.568], [0.341, 6.399, 24.152], [0.336, 7.651, 22.568], [9.089, 7.693, 24.525], [5.541, 9.021, 20.903], [5.191, 9.289, 13.896], [5.591, 0.002, 24.575], [8.34, 4.159, 16.861], [1.711, 8.677, 15.301], [2.369, 6.429, 20.588], [7.702, 0.69, 20.1], [2.086, 7.692, 24.527], [4.09, 2.79, 16.276], [2.088, 9.063, 23.053], [7.341, 6.398, 24.151], [3.834, 7.651, 22.569], [5.275, 1.565, 19.689], [0.339, 1.149, 24.15], [0.339, 10.176, 22.762], [9.488, 10.344, 19.595], [4.153, 9.293, 18.7], [9.975, 3.691, 18.051], [5.304, 6.436, 20.619], [0.335, 2.4, 22.566], [9.386, 7.115, 13.085], [7.293, 3.292, 18.566], [0.102, 3.963, 19.903], [5.963, 10.196, 19.326], [9.089, 0.002, 24.575], [3.832, 2.4, 22.566], [3.958, 4.92, 20.263], [0.341, 4.928, 22.762], [2.09, 0.001, 24.576], [0.291, 1.371, 19.671], [5.586, 2.443, 24.521], [3.514, 8.582, 13.325], [3.198, 9.219, 16.799], [2.092, 5.25, 24.577], [3.84, 1.149, 24.15], [9.086, 2.443, 24.521], [3.839, 4.927, 22.762], [5.587, 7.693, 24.523], [9.089, 3.814, 23.05], [9.23, 0.155, 17.609], [7.34, 1.15, 24.148], [3.838, 10.176, 22.762], [8.938, 3.541, 20.873], [10.071, 5.89, 19.997], [5.588, 9.064, 23.051], [5.544, 2.619, 17.708], [7.335, 2.403, 22.565], [5.624, 3.845, 20.997], [3.842, 7.898, 20.299], [9.09, 5.252, 24.575], [9.188, 8.761, 20.956], [7.34, 4.929, 22.76], [6.093, 0.637, 17.416], [2.516, 4.952, 16.759], [2.036, 2.695, 18.111], [7.492, 7.031, 20.092], [2.647, 1.49, 20.023], [9.498, 4.445, 12.641], [3.966, 10.303, 15.365], [7.387, 6.93, 15.631], [0.188, 8.892, 16.786], [5.351, 2.984, 14.17], [7.722, 0.628, 14.972], [1.74, 10.435, 17.373], [5.388, 5.718, 11.426], [0.315, 1.722, 17.12], [1.83, 7.485, 17.705], [1.98, 0.241, 14.006], [7.666, 5.953, 17.45], [2.592, 6.902, 14.248], [4.267, 3.734, 18.756], [8.768, 8.359, 16.041], [10.49, 8.71, 18.924]]}, "structure_after_r2SCAN": {"cell_angstrom": [10.5, 10.5, 30.0], "elements": "Si O O Si Si O O O O Si O O O Si O Si O Si O O O O Si O Si Si Si Si O O Si O O O Si Si Si Si O O O O Si O O O Si O O O O O O O O Si O O O O O O O O O Si O Si O Si O Si O O O Hf O O Hf O Hf Hf Hf O O Hf Hf O Hf O O O Hf O Hf O O O O O Hf Hf O O Hf O Hf O O O O O O Hf Hf O O Hf O O O O O Hf O Hf O O O Hf O Hf O O O Hf Hf O O Hf O O O O O O La La O O Lu Lu La O O O Lu O La O Lu O O O", "tags": "01111010111010101101110001110011001101001000010100111111110111100010000121221121212121122221121111212221221111211112212212112222221221121211212111111111111111111111", "positions_angstrom": [[6.169, 8.598, 8.804], [7.394, -0.049, 11.89], [9.731, 3.155, 10.089], [8.976, 0.34, 11.915], [4.119, 5.103, 12.09], [3.147, 6.063, 7.045], [3.887, 3.494, 11.937], [7.966, 6.501, 6.302], [5.48, 8.117, 10.205], [9.754, 5.558, 13.71], [10.311, 0.286, 15.128], [3.481, 0.656, 8.465], [4.29, 5.306, 13.673], [1.668, 5.991, 7.736], [0.778, 5.683, 14.121], [1.436, 3.488, 6.436], [9.949, 9.658, 12.575], [10.127, 8.113, 12.099], [7.749, 8.847, 8.996], [6.59, 3.508, 15.985], [5.3, 1.018, 10.466], [1.193, 7.664, 11.864], [9.06, 3.06, 6.782], [9.16, 4.525, 7.426], [2.323, 1.757, 8.653], [10.35, 4.027, 11.31], [2.602, 2.624, 11.358], [1.526, 6.449, 10.775], [2.502, 4.258, 5.423], [5.231, 5.897, 5.645], [8.534, 7.647, 9.724], [0.252, 5.488, 10.722], [0.892, 1.212, 9.174], [1.892, 6.64, 9.215], [6.147, 7.109, 11.321], [9.111, 1.264, 14.609], [6.396, 6.218, 6.789], [2.626, 3.082, 16.467], [6.425, 4.864, 7.726], [9.197, 1.808, 7.815], [8.681, 5.306, 14.936], [5.918, 7.503, 7.645], [6.14, 3.351, 7.149], [2.119, 2.193, 7.1], [5.834, 2.175, 8.219], [2.819, 2.84, 9.742], [3.899, 4.96, 6.073], [6.229, 7.745, 12.796], [10.445, 3.09, 5.842], [4.702, 3.563, 6.4], [2.782, 5.864, 11.604], [5.208, 0.65, 13.054], [1.229, 3.357, 11.81], [9.323, 1.518, 12.992], [2.576, 1.165, 11.94], [6.184, 1.084, 11.81], [6.7, 2.538, 12.19], [9.244, 0.669, 10.362], [7.493, 2.953, 6.267], [9.222, 2.549, 15.594], [7.606, 6.765, 10.698], [9.707, 8.282, 10.569], [1.633, 2.362, 15.418], [9.209, 6.753, 8.633], [0.376, 6.528, 6.815], [5.028, 0.92, 8.884], [6.065, 8.6, 15.508], [9.854, 1.72, 9.298], [5.696, 10.062, 8.384], [9.309, 6.097, 7.185], [1.32, 4.409, 7.796], [2.844, 6.206, 17.093], [7.199, 10.049, 22.551], [3.766, 6.285, 18.426], [1.945, 2.313, 24.317], [5.449, 3.685, 22.842], [7.212, 8.806, 18.368], [1.989, 3.573, 20.537], [3.701, 6.268, 23.944], [2.017, 8.939, 20.661], [1.949, 3.683, 22.844], [7.458, 9.818, 16.408], [8.948, 8.935, 22.844], [3.661, 7.017, 15.916], [5.452, 5.123, 24.368], [6.994, 2.452, 20.276], [0.482, 7.446, 20.244], [7.197, 7.523, 22.36], [0.201, 6.27, 23.944], [0.196, 7.522, 22.36], [8.949, 7.564, 24.317], [5.376, 8.934, 20.704], [5.168, 9.26, 13.773], [5.45, -0.127, 24.367], [8.372, 4.051, 16.806], [1.644, 8.58, 15.028], [2.222, 6.32, 20.357], [7.572, 0.54, 19.927], [1.946, 7.563, 24.319], [4.122, 2.648, 15.97], [1.948, 8.934, 22.846], [7.2, 6.27, 23.944], [3.694, 7.522, 22.361], [5.144, 1.461, 19.469], [0.199, 1.02, 23.942], [0.199, 10.048, 22.554], [9.354, 10.19, 19.384], [4.028, 9.172, 18.496], [10.044, 3.571, 17.955], [5.161, 6.316, 20.399], [0.195, 2.271, 22.358], [9.362, 7.058, 13.043], [7.311, 3.076, 18.377], [0.003, 3.878, 19.832], [5.837, 10.086, 19.118], [8.949, -0.127, 24.368], [3.692, 2.271, 22.358], [3.864, 4.793, 20.002], [0.2, 4.799, 22.555], [1.95, -0.128, 24.368], [0.21, 1.172, 19.464], [5.446, 2.315, 24.313], [3.552, 8.549, 13.104], [3.118, 9.034, 16.594], [1.952, 5.122, 24.369], [3.699, 1.021, 23.942], [8.946, 2.315, 24.313], [3.699, 4.798, 22.554], [5.446, 7.564, 24.316], [8.949, 3.685, 22.842], [9.132, 0.06, 17.428], [7.2, 1.021, 23.94], [3.698, 10.047, 22.554], [8.794, 3.415, 20.695], [9.915, 5.781, 19.865], [5.448, 8.935, 22.843], [5.518, 2.524, 17.473], [7.194, 2.274, 22.357], [5.492, 3.708, 20.786], [3.713, 7.776, 20.088], [8.95, 5.123, 24.368], [9.078, 8.625, 20.752], [7.2, 4.8, 22.552], [6.011, 0.518, 17.23], [2.457, 4.714, 16.591], [2.215, 2.366, 17.894], [7.392, 6.887, 19.851], [2.548, 1.218, 19.915], [9.43, 4.393, 12.592], [3.898, 10.168, 15.227], [7.235, 6.784, 15.598], [0.107, 8.706, 16.546], [5.488, 3.053, 14.001], [7.66, 0.564, 14.836], [1.642, 10.214, 17.16], [5.371, 5.674, 11.275], [0.316, 1.541, 17.029], [1.627, 7.241, 17.376], [1.93, 0.255, 13.931], [7.648, 5.827, 17.445], [2.533, 6.878, 13.972], [4.362, 3.772, 18.43], [8.645, 8.23, 15.886], [10.361, 8.559, 18.696]]}, "run_times": ["melt and quench of 2 cells with the learned potential PET-MAD, 64 runs (164 atoms): 2,017 to 5,329 s each on 4 vCPUs (AMD EPYC, Intel Xeon).", "r²SCAN relaxation, 128 runs (164 atoms): 129 to 757 s each on 16 vCPUs (AMD EPYC, Intel Xeon).", "HSE06 single point, 4 runs (164 atoms): 446 to 732 s each on 16 vCPUs (AMD EPYC, Intel Xeon)."]}